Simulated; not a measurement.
{"formula": "RbAg3Cd(CN)6", "space_group": "P312", "property": "electronic permittivity and Born charges", "method": {"name": "HSE06 perturbation theory, with the ions held, on the structure from r²SCAN", "program": "dft", "known_error": "In our tests of HSE06 on 19 crystals without moments, the electronic permittivity was typically 2% from the measured one, and at worst 35% too low."}, "notes": ["The indices and the reflectance, at normal incidence, hold well below the gap and above the vibrations, and the polarisability is by Clausius and Mossotti's relation. A single permittivity is a mean over directions, and the single index and the reflectance follow from the mean electronic permittivity. The principal indices are listed lowest first, and the birefringence is their spread.", "Tensors have x along a and y in the plane of a and b, and a Born tensor is that of the atom at its site's listed position, with a row for each direction of the field.", "The structure's stability wasn't tested in HSE06.", "The remaining notes are on the crystal's structure and ground state.", "The gap in r²SCAN is typically 20 to 30% too narrow, by our tests."], "values": {"electronic_permittivity": 2.65, "refractive_index": 1.63, "principal_refractive_indices": [1.605, 1.605, 1.674], "birefringence": 0.068, "reflectance_below_the_gap": 0.057, "electronic_polarisability_Å3_per_formula_unit": 30.3, "electronic_permittivity_tensor": [[2.58, 0, 0], [0, 2.58, 0], [0, 0, 2.8]], "born_charges_e": [{"site": "Rb", "mean": 1.24, "tensor": [[1.18, 0, 0], [0, 1.18, 0], [0, 0, 1.37]]}, {"site": "Ag", "mean": 0.58, "tensor": [[0.77, -0.1, -0.18], [-0.1, 0.65, -0.31], [-0.12, -0.2, 0.31]]}, {"site": "Cd", "mean": 2.83, "tensor": [[2.53, 0, 0], [0, 2.53, 0], [0, 0, 3.43]]}, {"site": "C", "mean": -0.08, "tensor": [[-0.47, -0.11, 0.12], [-0.16, -0.1, -0.4], [0.18, -0.33, 0.33]]}, {"site": "N", "mean": -0.89, "tensor": [[-0.62, -0.24, -0.45], [-0.16, -0.75, -0.32], [-0.36, -0.39, -1.29]]}]}, "structure": {"cell": {"a": 7.054, "c": 8.305}, "sites": [["Rb", "1a", 0, 0, 0], ["Ag", "3k", 0.8179, 0.1821, 0.5], ["Cd", "1c", "1/3", "2/3", 0], ["C", "6l", 0.3496, 0.0219, 0.7085], ["N", "6l", 0.0708, 0.4073, 0.8271]], "relaxed_in": "r²SCAN", "starting_structure": "a calculated one from the Materials Project"}, "ground_state": {"method": "r²SCAN", "program": "dft", "energy_above_hull_meV_per_atom": 313, "magnetic_order": "none"}, "run_times": {"this_property": ["HSE06 single point (17 atoms, 3×3×3 k-mesh): 44 s on 16 vCPUs (Intel Xeon).", "HSE06 DFPT permittivity and Born charges with their ground state (17 atoms, 3×3×3 k-mesh, further k-points of its own for the field's response): 1.8 min on 32 vCPUs (Intel Xeon).", "Together these used 68 vCPU-minutes."]}}